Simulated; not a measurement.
{"formula": "MgTi0.375Ge0.625O3", "space_group": "R-3", "property": "random alloy", "of": {"alloy": "MgTi1-xGexO3", "x": 0.625}, "method": {"name": "r²SCAN on a special quasirandom cell of 120 atoms, at 0 K and without the entropy of mixing; the gap is HSE06's without spin–orbit coupling, self-consistent on one k-point, plus what a dense mesh adds in the end members, and with degenerate band edges averaged", "program": "The DFT code, and icet 4.0 for the arrangement"}, "notes": ["The distances are means over each shared site's 6 nearest atoms.", "Coordinates of k are in the reciprocal axes of the conventional cell."], "caution": "Some of these results are doubtful; see the notes after them.", "values": {"band_gap_eV": 5.34, "band_gap_with_spin_orbit_eV": 5.34, "gap_type": null, "bowing_at_this_x_eV": null, "end_members_gaps_in_this_structure_eV": {"MgTiO3": 5.31, "MgGeO3": 5.94}, "mixing_energy_meV_per_atom": 14.4, "interaction_parameter_eV_per_shared_site": 0.307, "formation_energy_eV_per_atom": -2.665, "density_g_per_cm3": 4.55, "volume_Å3_per_atom": 9.9, "volume_above_vegards_law_percent": 0.1, "mean_nearest_neighbour_distances_Å": {"Ti–O": 1.97, "Ge–O": 1.91}}, "structure": {"cell": {"a": 4.99, "c": 13.778}, "sites": [["Mg", "6c", 0, 0, 0.1428], [{"Ti": 0.375, "Ge": 0.625}, "6c", 0, 0, 0.35], ["O", "18f", 0.0185, 0.3752, 0.9217]], "relaxed_in": "r²SCAN", "starting_structure": "one between the relaxed MgTiO3 and MgGeO3, both begun in the structure of MgTiO3, which is a measured one from the Crystallography Open Database"}, "ground_state": {"method": "r²SCAN", "program": "dft", "energy_above_hull_meV_per_atom": 20}, "notes_on_the_results": {"notes": ["The conduction bottom has only 11% of its weight near k = (0.43, −0.41, 0.33), unlike an end member's, so the gap counts as neither direct nor indirect. It may be narrower in a larger cell.", "The bowing has no value, since a band edge is unlike the end members'. Taken as they stand, the gaps would give 7.93 eV.", "That figure is of the gap from near k = (0.15, 0.14, 0.02) to near k = (0.43, −0.41, 0.33), which is 5.37 eV in MgTiO3 and 8.29 in MgGeO3.", "Among measured and predicted phases the hull is of MgGeO3 (C2/c), MgTi2O5 (Cmcm) and Mg2GeO4 (Fd-3m), and lies 6 meV per atom below the end members in this structure, from which the mixing energy is taken.", "The structure is the supercell's average, in MgTiO3's symmetry, and the atoms lie up to 0.07 Å from its sites. A learned potential took the relaxation's first steps, and DFT finished it.", "The formation energy is relative to hcp Mg, diamond Ge, ω-Ti (lower in r²SCAN than its usual form) and O₂ molecules."], "on_the_method": {"known_error": "In our tests on 35 oxides of early transition metals to which it gave over 4 eV, HSE06's gap was always wider than the measured one, mostly an edge of absorption, by 1.0 eV on average."}}, "run_times": {"this_property": ["r²SCAN single point, 7 runs (10 atoms): from 6 s to 10 s (both of those: 432 k-points) on 4 vCPUs (AMD EPYC), summing to 61 s.", "r²SCAN relaxation, 4 runs (10 atoms): from 4 s to 11 s (both of those: 98 k-points, 6 steps) on 4 vCPUs, summing to 30 s.", "r²SCAN relaxation (120 atoms, 2×2×2 k-mesh, 4 steps): 68 s on 16 vCPUs (AMD EPYC).", "r²SCAN single point with band energies, 7 runs (10 atoms): from 5 s (98 k-points, bands at 92 k-points) to 13 s (98 k-points, bands at 30 k-points) on 4 vCPUs, summing to 54 s.", "r²SCAN single point with band energies (120 atoms, 1 k-point, bands at 13 k-points): 49 s on 16 vCPUs (AMD EPYC).", "The learned potential PET-MAD, first guess at the structure, which DFT may not use (10 atoms): 11 s on 4 vCPUs (AMD EPYC).", "The learned potential PET-MAD, relaxations of the shaken end members, with the choice of their supercell (120 atoms): 35 s on 4 vCPUs (Intel Xeon).", "HSE06 single point with band energies, 4 runs (10 atoms, bands at 5 k-points): from 10 s to 16 s (both of those: 4×4×4 k-mesh) on 16 vCPUs (AMD EPYC), summing to 54 s.", "icet and the learned potential PET-MAD, search for a special quasirandom structure, and its relaxation to start DFT from (120 atoms): 56 s on 4 vCPUs (AMD EPYC).", "r²SCAN+SOC single point with band energies, 2 runs (10 atoms, 12 k-points, bands at 5 k-points): 9 s each on 4 vCPUs (AMD EPYC).", "HSE06 single point with unfolded bands (120 atoms, 1 k-point, bands at 5 k-points): 31 min on 16 vCPUs (AMD EPYC).", "Together these used 9.3 vCPU-hours.", "Its runs, timed or not, include those on its pure end members."]}}